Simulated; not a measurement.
{"case": "Bi in place of Ge or Si at the interface of Si on Si₀.₇₅Ge₀.₂₅(001)", "method": "The results below are calculated by density functional theory, and not measured. Each follows the name of its functional. The learned potential PET-MAD relaxed 184 starting structures. From its lowest and displacements of the best, r²SCAN in our DFT code (PAW, 500 eV, Gaussian smearing of 0.1 eV) relaxed 23 to 0.02 eV/Å on a shifted 3×3 k-mesh, and gave the listed sites' values on 7×7. The cell keeps the clean superlattice's size. HSE06, also in our DFT code, ran on the whole cell at r²SCAN's structures. Its value is its difference from r²SCAN on 3×3, added to r²SCAN's. Taking that on 2×2 instead moves the energies and shifts that are given by up to 0.01 eV. Band edges are the bulk crystal's in the same functional, placed in the cell by the potential at its atoms. For the lower density, only each region's lowest site, and any undistorted rival of a distorted one, were relaxed again by r²SCAN in a wider cell, with spin where they had it and values on 4×4. The meshes leave a change of under about 0.03 eV between the densities unresolved. A site has spin only where a moment is given. Nothing has spin–orbit coupling.", "check_against_measurements": "Eight partition energies, of B, P and As between Si or Ge and SiGe and of Be and Zn at junctions on GaAs and InP, were compared with values worked out from measured concentrations, after scaling to the measured alloy where that differed. r²SCAN had the preferred side right in all eight and missed them by 0.05 eV (root mean square), and HSE06 by 0.07 eV, against 0.12 eV for guessing no preference. Arsenic was tested only against Ge, and the values on Si are means over two ordered alloys, of which that with 25% Ge gave P no preference. No measurement tested the segregation energies to the interface itself, the shifts, the offsets, any interstitial, any other dopant or host, or any other sort of junction.", "numerical_checks": "In 13 cases at such junctions, r²SCAN single points in VASP came within 0.02 eV of our DFT code's for one segregation energy each and any shift, and a finer k-mesh moved those by up to 0.02 eV. A longer search found no lower site for that energy. In eight more, with Li, Na, Cu, Br, Tl, Pb, Sc and Cd, r²SCAN in VASP came within 0.03 eV.", "limits": "This is one ordered interface at 0 K, with one dopant atom in each cell. It has no steps, dislocations, vacancies, clusters or second phases, which can dominate a real sample, and nothing tests whether so much of the dopant would dissolve.", "interface": "Calculated figures here are r²SCAN's, unless another method is named. The cell is a coherent (001) superlattice of 27 Å of Si₀.₇₅Ge₀.₂₅ and 27 Å of Si, in the diamond structure, at r²SCAN's lattice constant of Si₀.₇₅Ge₀.₂₅ (a = 5.495 Å). The Si is stretched by 0.9% in the plane. The Si₀.₇₅Ge₀.₂₅ is an ordered stand-in for the random alloy, in which every atom has one Ge and three Si neighbours. Its planes come in pairs, alternately of pure Si and half Ge, and it ends at both faces in one plane of pure Si. The atoms and the period were relaxed in r²SCAN from the ideal lattice's sites. No intermixed or stepped interface was tried, and there are no dislocations.", "definitions": "The segregation energy is that of the cell with Bi on the lowest site found at the interface, less that with it on the lowest found in one side's interior, both in place of Ge or Si. It is negative where the dopant prefers the interface, which reaches from about 3.7 Å under the boundary to 2.7 Å over it. The boundary is the height at which Si₀.₇₅Ge₀.₂₅, below, meets Si. The energies in sites count from that lowest site at the interface. Every cell is neutral and has one dopant, so in an interior too the dopants form a sheet. Its carriers can pass to the other side, 1 to 2 nm away, so that reference isn't a bulk crystal's at a set Fermi level. The shift is the rise that the dopant gives to the bands of Si against those of Si₀.₇₅Ge₀.₂₅, from the electrostatic potential at each side's deep atoms, followed along its slope to the boundary. Only one of the cell's two interfaces is doped. An offset is the edge of Si less that of Si₀.₇₅Ge₀.₂₅. Bi was also tried as an interstitial, with DFT only where the potential put that near the lowest. Sites that replace different atoms are compared at the chemical potentials that the crystals Si₃Ge and Si set.", "warnings": ["The alloy is one ordered arrangement. In r²SCAN two such alloys on Si departed from a steady trend with Ge by about 0.1 eV in the conduction offset and 0.06 eV in donors' energies, so smaller values needn't have a random alloy's sign."], "dopant_density_in_1e14_per_cm2": 1.66, "segregation_energy_eV": {"from the interior of Si₀.₇₅Ge₀.₂₅": {"r2SCAN": -0.01, "HSE06": 0.0}, "from the interior of Si": {"r2SCAN": -0.03, "HSE06": -0.03}}, "band_offset_shift_eV": {"r2SCAN": null, "HSE06": null}, "lowest_site_at_the_interface": {"relaxed_in": "r2SCAN", "place": "the third atomic layer of Si₀.₇₅Ge₀.₂₅", "sort": "in place of Ge", "height_over_the_boundary_A": -3.4, "neighbours": "3 Si at 2.64 Å and 1 Ge at 2.68 Å", "replaces_atom": 69}, "partition_energy_eV": {"inside Si less inside Si₀.₇₅Ge₀.₂₅": {"r2SCAN": 0.02, "HSE06": 0.02}}, "band_offsets_eV": {"r2SCAN": {"clean": {"valence": -0.06, "conduction": -0.06}}, "HSE06": {"clean": {"valence": -0.09, "conduction": -0.06}}}, "at_a_lower_density_in_r2SCAN": {"dopant_density_in_1e14_per_cm2": 0.83, "segregation_energy_eV": {"from the interior of Si₀.₇₅Ge₀.₂₅": 0.0, "from the interior of Si": -0.01}, "band_offset_shift_eV": null, "neighbours_at_the_interface": "3 Si at 2.64 Å and 1 Ge at 2.68 Å"}, "sites": [{"relaxed_in": "r2SCAN", "place": "the interior of Si₀.₇₅Ge₀.₂₅", "sort": "in place of Si", "height_over_the_boundary_A": -15.8, "neighbours": "3 Si at 2.64 Å and 1 Ge at 2.68 Å", "replaces_atom": 33, "counts_as_the_interface": false, "energy_eV": {"r2SCAN": 0.06}}, {"relaxed_in": "r2SCAN", "place": "the interior of Si₀.₇₅Ge₀.₂₅", "sort": "in place of Ge", "height_over_the_boundary_A": -14.4, "neighbours": "3 Si at 2.64 Å and 1 Ge at 2.68 Å", "replaces_atom": 37, "counts_as_the_interface": false, "energy_eV": {"r2SCAN": 0.01, "HSE06": 0.0}}, {"relaxed_in": "r2SCAN", "place": "the sixth atomic layer of Si₀.₇₅Ge₀.₂₅", "sort": "in place of Si", "height_over_the_boundary_A": -7.6, "neighbours": "3 Si at 2.64 Å and 1 Ge at 2.68 Å", "replaces_atom": 59, "counts_as_the_interface": false, "energy_eV": {"r2SCAN": 0.05}}, {"relaxed_in": "r2SCAN", "place": "the third atomic layer of Si₀.₇₅Ge₀.₂₅", "sort": "in place of Ge", "height_over_the_boundary_A": -3.4, "neighbours": "3 Si at 2.64 Å and 1 Ge at 2.68 Å", "replaces_atom": 69, "counts_as_the_interface": true, "energy_eV": {"r2SCAN": 0.0, "HSE06": 0.0}, "band_offset_shift_eV": {"r2SCAN": null, "HSE06": null}}, {"relaxed_in": "r2SCAN", "place": "the second atomic layer of Si₀.₇₅Ge₀.₂₅", "sort": "in place of Ge", "height_over_the_boundary_A": -2.0, "neighbours": "3 Si at 2.64 Å and 1 Ge at 2.69 Å", "replaces_atom": 73, "counts_as_the_interface": true, "energy_eV": {"r2SCAN": 0.0, "HSE06": 0.0}, "band_offset_shift_eV": {"r2SCAN": null, "HSE06": null}}, {"relaxed_in": "r2SCAN", "place": "the first atomic layer of Si₀.₇₅Ge₀.₂₅", "sort": "in place of Si", "height_over_the_boundary_A": -0.7, "neighbours": "3 Si at 2.64 Å and 1 Ge at 2.68 Å", "replaces_atom": 77, "counts_as_the_interface": true, "energy_eV": {"r2SCAN": 0.04}, "band_offset_shift_eV": {"r2SCAN": null}}, {"relaxed_in": "r2SCAN", "place": "the second atomic layer of Si", "sort": "in place of Si", "height_over_the_boundary_A": 2.0, "neighbours": "4 Si at 2.65 Å", "replaces_atom": 87, "counts_as_the_interface": true, "energy_eV": {"r2SCAN": 0.01}, "band_offset_shift_eV": {"r2SCAN": null}}, {"relaxed_in": "r2SCAN", "place": "the interior of Si", "sort": "in place of Si", "height_over_the_boundary_A": 12.8, "neighbours": "4 Si at 2.64 to 2.65 Å", "replaces_atom": 117, "counts_as_the_interface": false, "energy_eV": {"r2SCAN": 0.03, "HSE06": 0.03}}], "change_in_an_electrons_potential_energy": {"about": "In r²SCAN, with the dopant on that lowest site: the median over the other atoms in slices of 4 Å, against the deep atoms of Si₀.₇₅Ge₀.₂₅.", "height_over_the_boundary_A": [-25, -22, -19, -14, -10, -6, -2, 2, 6, 10, 14, 18, 22, 26], "eV": [0.08, 0.07, 0.05, 0.02, -0.04, -0.21, -0.24, -0.09, 0.03, 0.07, 0.09, 0.1, 0.1, 0.09]}, "why_null": ["For r²SCAN's shift, HSE06's shift, the lower density's shift and a shift in sites: the doped cell has a partly filled band or bent bands, so that the shift depends on where it's read."], "structures": {"about": "Cartesian positions in Å, both relaxed in r²SCAN. The doped one has the lowest site at the interface, and began from PET-MAD's relaxed structure. Atoms count from 1.", "cell": [[7.7711, 0.0, 0.0], [0.0, 7.7711, 0.0], [0.0, 0.0, 54.504]], "boundary_z": 27.49, "clean": ["Si 3.889 1.916 0.688", "Si 0.004 5.802 0.689", "Si 3.889 5.855 0.688", "Si 0.003 1.969 0.688", "Ge -0.028 0.000 2.053", "Ge 3.858 3.886 2.053", "Si 3.914 0.000 2.068", "Si 0.029 3.886 2.067", "Ge 1.962 0.000 3.456", "Ge 5.848 3.885 3.457", "Si 5.813 0.000 3.469", "Si 1.928 3.885 3.469", "Si 1.944 1.959 4.836", "Si 5.830 5.844 4.836", "Si 1.944 5.811 4.836", "Si 5.830 1.926 4.836", "Si 3.887 1.922 6.182", "Si 0.001 5.807 6.182", "Si 3.887 5.848 6.182", "Si 0.001 1.963 6.182", "Ge -0.022 -0.001 7.554", "Ge 3.863 3.885 7.553", "Si 3.906 0.000 7.556", "Si 0.021 3.885 7.557", "Ge 1.964 0.000 8.957", "Ge 5.849 3.885 8.956", "Si 5.809 -0.001 8.958", "Si 1.924 3.885 8.958", "Si 1.942 1.961 10.330", "Si 5.828 5.847 10.330", "Si 1.942 5.809 10.330", "Si 5.828 1.923 10.330", "Si 3.885 1.923 11.676", "Si -0.001 5.808 11.676", "Si 3.885 5.848 11.676", "Si -0.001 1.962 11.676", "Ge -0.023 -0.001 13.049", "Ge 3.862 3.885 13.049", "Si 3.903 0.000 13.050", "Si 0.018 3.885 13.050", "Ge 1.962 0.001 14.452", "Ge 5.848 3.886 14.452", "Si 5.807 0.000 14.451", "Si 1.921 3.886 14.451", "Si 1.941 1.963 15.825", "Si 5.825 5.848 15.825", "Si 1.940 5.809 15.825", "Si 5.826 1.924 15.824", "Si 3.883 1.924 17.171", "Si -0.003 5.810 17.170", "Si 3.883 5.848 17.171", "Si -0.003 1.963 17.170", "Ge -0.023 0.000 18.544", "Ge 3.862 3.886 18.544", "Si 3.902 0.001 18.543", "Si 0.016 3.886 18.543", "Ge 1.963 0.001 19.948", "Ge 5.847 3.886 19.947", "Si 5.805 0.001 19.944", "Si 1.919 3.886 19.944", "Si 1.940 1.965 21.319", "Si 5.826 5.849 21.319", "Si 1.940 5.808 21.319", "Si 5.825 1.923 21.319", "Si 3.882 1.927 22.665", "Si -0.003 5.813 22.665", "Si 3.882 5.846 22.665", "Si -0.003 1.960 22.665", "Ge -0.020 0.001 24.044", "Ge 3.865 3.887 24.044", "Si 3.900 0.001 24.032", "Si 0.014 3.886 24.032", "Ge 1.969 0.000 25.447", "Ge 5.855 3.885 25.448", "Si 5.799 0.000 25.433", "Si 1.913 3.886 25.433", "Si 1.939 1.969 26.813", "Si 5.825 5.856 26.812", "Si 1.939 5.802 26.813", "Si 5.825 1.916 26.813", "Si 3.882 1.950 28.161", "Si -0.003 5.835 28.162", "Si 3.882 5.821 28.161", "Si -0.003 1.936 28.161", "Si 0.005 0.000 29.520", "Si 3.891 3.885 29.520", "Si 3.876 0.000 29.507", "Si -0.009 3.886 29.508", "Si 1.943 0.000 30.871", "Si 5.829 3.885 30.871", "Si 5.824 0.000 30.859", "Si 1.938 3.885 30.859", "Si 1.941 1.946 32.217", "Si 5.827 5.831 32.217", "Si 1.941 5.825 32.217", "Si 5.827 1.940 32.217", "Si 3.884 1.944 33.569", "Si -0.001 5.829 33.568", "Si 3.884 5.827 33.568", "Si -0.002 1.942 33.569", "Si 0.000 0.000 34.921", "Si 3.885 3.886 34.921", "Si 3.883 0.000 34.919", "Si -0.002 3.886 34.919", "Si 1.942 0.000 36.273", "Si 5.828 3.885 36.273", "Si 5.827 0.000 36.271", "Si 1.941 3.885 36.271", "Si 1.942 1.943 37.624", "Si 5.827 5.829 37.623", "Si 1.942 5.828 37.623", "Si 5.827 1.942 37.623", "Si 3.885 1.943 38.975", "Si -0.001 5.828 38.975", "Si 3.885 5.828 38.975", "Si -0.001 1.943 38.975", "Si 0.000 0.000 40.326", "Si 3.885 3.885 40.327", "Si 3.885 0.000 40.327", "Si -0.001 3.886 40.327", "Si 1.942 0.000 41.678", "Si 5.828 3.886 41.678", "Si 5.828 0.000 41.678", "Si 1.943 3.886 41.678", "Si 1.943 1.943 43.030", "Si 5.828 5.828 43.030", "Si 1.943 5.829 43.030", "Si 5.828 1.943 43.030", "Si 3.886 1.943 44.381", "Si 0.000 5.828 44.381", "Si 3.886 5.829 44.381", "Si 0.000 1.943 44.382", "Si 0.000 0.000 45.732", "Si 3.886 3.886 45.732", "Si 3.886 0.000 45.734", "Si 0.001 3.886 45.734", "Si 1.942 0.001 47.084", "Si 5.828 3.886 47.084", "Si 5.830 0.001 47.085", "Si 1.945 3.886 47.086", "Si 1.944 1.942 48.437", "Si 5.829 5.828 48.436", "Si 1.944 5.830 48.436", "Si 5.829 1.944 48.436", "Si 3.887 1.941 49.788", "Si 0.001 5.826 49.788", "Si 3.887 5.831 49.788", "Si 0.001 1.946 49.788", "Si -0.001 0.001 51.133", "Si 3.885 3.886 51.133", "Si 3.890 0.000 51.146", "Si 0.004 3.886 51.146", "Si 1.938 0.000 52.485", "Si 5.823 3.886 52.485", "Si 5.837 0.000 52.498", "Si 1.952 3.886 52.497", "Si 1.946 1.936 53.843", "Si 5.832 5.821 53.844", "Si 1.946 5.836 53.843", "Si 5.831 1.950 53.844"], "doped": ["Si 3.872 1.910 0.721", "Si -0.014 5.795 0.721", "Si 3.872 5.848 0.721", "Si -0.014 1.963 0.721", "Ge -0.045 -0.006 2.081", "Ge 3.841 3.879 2.082", "Si 3.897 -0.006 2.096", "Si 0.011 3.879 2.096", "Ge 1.945 -0.007 3.481", "Ge 5.831 3.879 3.482", "Si 5.796 -0.006 3.494", "Si 1.910 3.879 3.494", "Si 1.926 1.952 4.857", "Si 5.812 5.838 4.857", "Si 1.926 5.806 4.857", "Si 5.812 1.920 4.857", "Si 3.869 1.915 6.199", "Si -0.016 5.801 6.200", "Si 3.869 5.843 6.199", "Si -0.016 1.956 6.200", "Ge -0.040 -0.007 7.568", "Ge 3.845 3.879 7.564", "Si 3.889 -0.007 7.570", "Si 0.004 3.879 7.570", "Ge 1.947 -0.007 8.967", "Ge 5.830 3.879 8.964", "Si 5.791 -0.007 8.969", "Si 1.908 3.879 8.966", "Si 1.926 1.956 10.336", "Si 5.809 5.839 10.336", "Si 1.926 5.801 10.336", "Si 5.809 1.919 10.336", "Si 3.867 1.917 11.681", "Si -0.018 5.798 11.675", "Si 3.867 5.840 11.681", "Si -0.018 1.958 11.675", "Ge -0.042 -0.007 13.035", "Ge 3.845 3.879 13.052", "Si 3.886 -0.007 13.049", "Si 0.002 3.878 13.050", "Ge 1.938 -0.008 14.439", "Ge 5.833 3.878 14.452", "Si 5.796 -0.007 14.439", "Si 1.903 3.878 14.451", "Si 1.918 1.948 15.815", "Si 5.814 5.847 15.815", "Si 1.918 5.808 15.815", "Si 5.815 1.909 15.815", "Si 3.866 1.900 17.143", "Si -0.020 5.804 17.167", "Si 3.866 5.854 17.144", "Si -0.020 1.953 17.168", "Ge -0.042 -0.007 18.546", "Ge 3.840 3.877 18.475", "Si 3.887 -0.008 18.537", "Si 0.000 3.879 18.536", "Ge 1.949 -0.007 19.950", "Ge 5.799 3.878 19.902", "Si 5.784 -0.007 19.949", "Si 1.929 3.878 19.902", "Si 1.959 1.978 21.295", "Si 5.774 5.821 21.296", "Si 1.960 5.779 21.293", "Si 5.776 1.936 21.297", "Si 3.866 1.927 22.690", "Si -0.019 5.619 22.542", "Si 3.866 5.829 22.691", "Si -0.019 2.131 22.546", "Bi -0.024 -0.012 24.092", "Ge 3.847 3.877 24.085", "Si 3.888 -0.008 24.051", "Si -0.003 3.877 24.093", "Ge 2.151 -0.007 25.666", "Ge 5.828 3.878 25.505", "Si 5.603 -0.008 25.635", "Si 1.904 3.878 25.491", "Si 1.939 2.003 26.925", "Si 5.784 5.813 26.921", "Si 1.939 5.754 26.925", "Si 5.784 1.944 26.921", "Si 3.863 1.970 28.289", "Si -0.024 5.824 28.244", "Si 3.863 5.784 28.290", "Si -0.024 1.932 28.244", "Si -0.015 -0.008 29.603", "Si 3.871 3.877 29.670", "Si 3.858 -0.008 29.600", "Si -0.028 3.878 29.600", "Si 1.922 -0.007 30.960", "Si 5.823 3.878 30.984", "Si 5.807 -0.008 30.948", "Si 1.906 3.878 30.972", "Si 1.916 1.932 32.313", "Si 5.814 5.829 32.313", "Si 1.917 5.824 32.312", "Si 5.814 1.927 32.313", "Si 3.866 1.934 33.655", "Si -0.020 5.828 33.667", "Si 3.865 5.822 33.655", "Si -0.020 1.929 33.667", "Si -0.018 -0.007 35.019", "Si 3.867 3.878 35.004", "Si 3.865 -0.007 35.006", "Si -0.020 3.878 35.007", "Si 1.927 -0.007 36.360", "Si 5.808 3.878 36.355", "Si 5.806 -0.007 36.359", "Si 1.925 3.878 36.353", "Si 1.926 1.937 37.705", "Si 5.809 5.820 37.705", "Si 1.926 5.819 37.705", "Si 5.809 1.936 37.704", "Si 3.867 1.937 39.054", "Si -0.018 5.821 39.051", "Si 3.867 5.820 39.054", "Si -0.018 1.936 39.051", "Si -0.017 -0.007 40.399", "Si 3.868 3.878 40.402", "Si 3.868 -0.007 40.400", "Si -0.018 3.878 40.400", "Si 1.925 -0.007 41.748", "Si 5.811 3.878 41.749", "Si 5.811 -0.007 41.748", "Si 1.925 3.878 41.749", "Si 1.926 1.935 43.096", "Si 5.812 5.821 43.096", "Si 1.926 5.822 43.096", "Si 5.812 1.935 43.096", "Si 3.869 1.935 44.444", "Si -0.017 5.821 44.444", "Si 3.869 5.822 44.444", "Si -0.017 1.936 44.444", "Si -0.017 -0.007 45.791", "Si 3.869 3.879 45.791", "Si 3.870 -0.007 45.793", "Si -0.016 3.879 45.793", "Si 1.926 -0.007 47.139", "Si 5.811 3.879 47.139", "Si 5.813 -0.007 47.141", "Si 1.928 3.879 47.141", "Si 1.927 1.935 48.488", "Si 5.813 5.820 48.488", "Si 1.927 5.823 48.488", "Si 5.813 1.937 48.488", "Si 3.870 1.933 49.836", "Si -0.015 5.819 49.836", "Si 3.870 5.824 49.836", "Si -0.015 1.939 49.836", "Si -0.018 -0.007 51.177", "Si 3.868 3.879 51.177", "Si 3.873 -0.007 51.190", "Si -0.012 3.879 51.190", "Si 1.921 -0.006 52.525", "Si 5.806 3.879 52.525", "Si 5.820 -0.006 52.538", "Si 1.935 3.879 52.538", "Si 1.929 1.929 53.880", "Si 5.814 5.815 53.880", "Si 1.929 5.829 53.880", "Si 5.814 1.944 53.880"]}, "run_times": ["r²SCAN relaxation in our DFT code, 28 runs (160 to 320 atoms): 93 to 286 s each on 16 vCPUs (AMD EPYC).", "search of the dopant's sites with the learned potential PET-MAD (160 atoms): 599 s on 16 vCPUs (AMD EPYC).", "r²SCAN single point in our DFT code, 29 runs (2 to 160 atoms): 8 to 457 s each on 16 vCPUs (AMD EPYC).", "HSE06 single point in our DFT code, 5 runs (160 atoms): 118 to 211 s each on 32 vCPUs (AMD EPYC).", "HSE06 single point in our DFT code, 7 runs (2 to 160 atoms): 9 to 190 s each on 16 vCPUs (AMD EPYC).", "r²SCAN single point in our DFT code, 4 runs (320 atoms): 146 to 445 s each on 32 vCPUs (AMD EPYC).", "r²SCAN band edges of a bulk crystal in our DFT code, 4 runs (2 to 8 atoms): 5 to 10 s each on 16 vCPUs (AMD EPYC).", "HSE06 band edges of a bulk crystal in our DFT code, 2 runs (2 to 8 atoms): 11 to 12 s each on 16 vCPUs (AMD EPYC)."]}